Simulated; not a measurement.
{"formula": "LaY2Sb3", "space_group": "Immm", "property": "Bader charges", "method": {"name": "r²SCAN+rVV10, with Bader's analysis of the density", "program": "our DFT code", "known_error": "In our tests on over 100 crystals, our DFT code's and VASP's mean charges of an element differed by 0.01 e in the median, and by about 0.3 e at most, in perchlorates, where our DFT code's match a calculation with all the electrons."}, "notes": ["A Bader charge is not an oxidation state: in a salt it's usually smaller, and in an alloy it also counts how the atoms share the space.", "Our own script averages the atoms' charges, and gives any maximum of the density on a bond between two like atoms of a non-metal or metalloid to those atoms.", "Electrons between the atoms, as in an electride, count as an atom's unless the density has a maximum there.", "The values leave out spin–orbit coupling."], "caution": "The crystal's structure or ground state is in some doubt; see the notes after the results.", "values": {"mean_charges_e": {"La": 1.57, "Y": 1.75, "Sb": -1.69}, "mean_basin_volumes_Å3": {"La": 23.4, "Y": 17.3, "Sb": 43.3}}, "structure": {"cell": {"a": 4.453, "b": 6.321, "c": 13.353}, "sites": [["La", "2a", 0, 0, 0], ["Y", "4i", 0, 0, 0.3351], ["Sb", "2d", 0.5, 0, 0.5], ["Sb", "4j", 0.5, 0, 0.1739]], "relaxed_in": "r²SCAN+rVV10", "starting_structure": "a calculated one from the Alexandria database"}, "ground_state": {"method": "r²SCAN+rVV10", "program": "our DFT code", "energy_above_hull_meV_per_atom": 16, "magnetic_order": "none"}, "notes_on_the_results": {"notes": ["The remaining notes are on the crystal's structure and ground state.", "Another structure of this formula, one from OQMD in space group P-3m1, lies 9 meV per atom below the crystal."]}, "run_times": {"this_property": ["Our DFT code, r²SCAN+rVV10 single point with Bader charges (6 atoms, 480 k-points): 23 s on 4 vCPUs (AMD EPYC)."]}}